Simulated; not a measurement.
{"formula": "Ac4PtSe3", "space_group": "Cmmm", "property": "vacancy", "of": {"defect": "Se vacancy", "site": ["Se", "2b", 0.5, 0, 0], "charge": 0}, "method": {"name": "r²SCAN+rVV10 supercell, relaxed in a fixed cell", "program": "dft", "known_error": "In 25 pure metals the vacancy's energy was 0.3 eV from the measured one on average and up to 1.1 eV off; no alloy or metallic compound was checked, and of magnetic compounds only two oxides, whose O vacancies were 0.3 and 0.9 eV too high."}, "notes": ["It is in a supercell of 48 atoms that repeats every 11.7 Å.", "In the compound the chemical potential of Se is at most its element's, and wherever it is lower, the vacancy costs less by as much.", "An element's sites are numbered in the order in which the structure lists them.", "The values leave out spin–orbit coupling."], "structure": {"cell": {"a": 9.099, "b": 12.826, "c": 4.338}, "sites": [["Pt", "2a", 0, 0, 0], ["Ac", "4h", 0.2287, 0, 0.5], ["Ac", "4i", 0, 0.2489, 0], ["Se", "2b", 0.5, 0, 0], ["Se", "4f", 0.25, 0.25, 0.5]], "relaxed_in": "r²SCAN+rVV10", "starting_structure": "a calculated one from the Alexandria database"}, "values": {"formation_energy_with_its_atom_put_in_its_element_eV": 4.89, "the_same_with_no_atom_moved_eV": 4.91, "element_as": "trigonal Se (space group P3_121)", "change_of_net_moment_muB": 0.0}, "ground_state": {"method": "r²SCAN+rVV10", "program": "dft", "energy_above_hull_meV_per_atom": 14, "magnetic_order": "none"}, "notes_on_the_results": {"notes": ["Of the sites that DFT relaxed, the cheapest is Se1. The energy with no atom moved is rough, since it adds the gain by relaxing as found on the relaxation's coarser k-points.", "Relaxing moves the nearest atoms: 6 Ac by 0.01 Å outwards on average.", "The final run's finer k-points lowered the vacancy's energy by 0.12 eV, which is included. A learned potential (PET-OMat) gave DFT its first guesses, and found no other low minimum by pushing the atoms around this vacancy. Also relaxed: Se2, 0.01 eV higher (its largest move is Se's 0.07 Å)."]}, "run_times": {"this_property": ["The learned potential PET-OMat, relaxations of a supercell with a vacancy (47 atoms, 2 defect positions): 21 s on 16 vCPUs (AMD EPYC).", "r²SCAN+rVV10 relaxation in a fixed cell, 3 runs (15 k-points): from 6.8 min (47 atoms, 3 steps) to 16 min (48 atoms, 4 steps) on 16 vCPUs (Intel Xeon), summing to 32 min.", "r²SCAN+rVV10 single point, 8 runs: from 50 s (8 atoms, 600 k-points) to 21 min (47 atoms, 15 k-points, spin-polarised) on 16 vCPUs, summing to 85 min.", "r²SCAN+rVV10 single point (8 atoms, 90 k-points): 54 s on 4 vCPUs (Intel Xeon).", "r²SCAN+rVV10 single point (47 atoms, 100 k-points): 10 min on 32 vCPUs (Intel Xeon).", "Together these used 37 vCPU-hours.", "Its runs, timed or not, include those on the perfect crystal, but not any shared ones behind its element's energy."]}}